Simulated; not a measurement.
{"formula": "CdS", "space_group": "F-43m", "property": "point defect", "of": {"defect": "interstitial Ta"}, "method": {"name": "DD-RSH-CAM supercell at one k-point, with the atoms relaxed from where r²SCAN left them after a search in PBEsol, and corrected for its size, with r²SCAN's changes of energy in a larger supercell of 128 atoms", "program": "VASP 6.6.1, with our DFT code for the band gap and the permittivities, and pydefect 0.10.1 for the correction", "known_error": "Only four levels of V to Ni in semiconductors were checked, which were 0.5 eV from measured ones on average and up to 1.2; those tests had no larger supercell, no relaxation in the hybrid and no 4d or 5d guest. This method failed a later check on impurities of many sorts, though it would have passed without the cases in Ge. It missed 6 of 24 measured levels, and we allowed at most a fifth. With each missed one put at a band edge, it was off by 19% of the gap on average, and a guess of mid-gap by 28%. That leaves out 82 more, which it hadn't settled or hadn't been run for. Of the 17 in hosts other than Ge it missed 3, and was off by 14%, against that guess's 25%."}, "notes": ["VASP then relaxed the perfect cell and five of the defect's structures in DD-RSH-CAM, on the same lattice. The perfect cell's atoms hardly moved. The valence-band top is the perfect cell's highest level, moved by r²SCAN's step from its k-point to the true top, and the gap of 2.7 eV is DD-RSH-CAM's by our DFT code. DD-RSH-CAM's share of exact exchange falls from 100% at short range to 18% at long range, which is the inverse of the crystal's electronic permittivity, and is half way between at 0.4 Å.", "Each charge's spin was chosen at a k-point that splits degenerate levels, and in PBEsol unless another came close there, so a higher one may be the true one. Only its likeliest places were calculated, so a lower one may have been missed. Only the nearest neighbours are listed, so longer bonds may be left out.", "Spin–orbit coupling is left out, though it is strong in the 5d shell of Ta, so any level or spin that involves that shell is less sure.", "The remaining notes are on the crystal's structure and ground state.", "The gap in r²SCAN is typically 20 to 30% too narrow, by our tests."], "caution": "Some of these results are doubtful; see the notes after them.", "structure": {"cell": {"a": 5.878}, "sites": [["Cd", "4a", 0, 0, 0], ["S", "4c", 0.25, 0.25, 0.25]], "relaxed_in": "r²SCAN", "starting_structure": "a measured one from the Crystallography Open Database"}, "values": {"host_band_gap_eV": 2.68, "stable_charges": [5, 4, 3, 2, 1, 0], "further_charges_may_be_stable": true, "transition_levels": [{"charges": "+5/+4", "above_valence_band_eV": 0.71, "below_conduction_band_eV": 1.97}, {"charges": "+4/+3", "above_valence_band_eV": 1.27, "below_conduction_band_eV": 1.41}, {"charges": "+3/+2", "above_valence_band_eV": 1.97, "below_conduction_band_eV": 0.71}, {"charges": "+2/+1", "above_valence_band_eV": 2.19, "below_conduction_band_eV": 0.49}, {"charges": "+1/0", "above_valence_band_eV": null, "below_conduction_band_eV": null}], "capture_of_a_carrier": {"charge_before": 4, "captures": "electron", "zero_phonon_line_eV": 1.41, "relaxation_energy_eV": 0.42, "mean_phonon_energy_meV": 35, "huang_rhys_factor": 12.1, "classical_barrier_to_nonradiative_capture_eV": 0.58, "emission_peak_if_radiative_eV": 0.99, "emission_width_at_300_K_eV": 0.37}}, "ground_state": {"method": "r²SCAN", "program": "our DFT code", "energy_above_hull_meV_per_atom": 0, "magnetic_order": "none"}, "notes_on_the_results": {"notes": ["Charges from +5 to +1 were calculated, in a supercell of 54 atoms whose images lie 12.5 Å apart. There, at one mean-value k-point, away from Γ, VASP relaxed 25 defect structures with PBEsol, and then, with r²SCAN, the best at each charge that the defect held. A relaxation stops, often at its first step in the second functional, once it is predicted to gain under 4 meV more in the first or 8 meV in the second, and that gain is counted. One that runs out of steps may have up to 50 meV left. The size correction (after Kumagai and Oba) uses a static permittivity of 9.1.", "With r²SCAN, VASP also relaxed the states that are stable or nearly so in a larger supercell, of 128 atoms whose images lie 16.6 Å apart, and corrected them likewise. That changed their energies by −0.42 eV at +5, −0.24 eV at +4, −0.09 eV at +3, −0.02 eV at +2 and −0.10 eV at +1. DD-RSH-CAM wasn't run in that cell, and its energies at those charges are given the same changes. A still larger cell might move a level by up to as much again, either way.", "As the Fermi level rises through the gap, the defect's charge goes from +5 to +4, then +3, then +2, then +1, then 0. (+5/+4) lies 0.71 eV above the valence-band top and 1.97 eV below the conduction-band bottom. (+4/+3) lies 1.27 eV above the valence-band top and 1.41 eV below the conduction-band bottom. (+3/+2) lies 1.97 eV above the valence-band top and 0.71 eV below the conduction-band bottom. (+2/+1) lies 2.19 eV above the valence-band top and 0.49 eV below the conduction-band bottom. (+1/0) isn't settled: at a charge of 0, a further electron may well be held like the one before it, but this method can't show by how much. It isn't known whether the defect can turn negative.", "Counting from the valence-band top, the study from r²SCAN's energies, in HSE06's gap of 2.1 eV, has (+5/+4) at 0.45 eV; (+4/+3) at 0.99 eV; (+3/+2) at 1.21 eV; (+2/+1) at 1.82 eV; (+1/0) not settled. That puts (+5/+4) 1.66 eV, (+4/+3) 1.12 eV, (+3/+2) 0.90 eV and (+2/+1) 0.29 eV below HSE06's conduction-band bottom.", "At a charge of +3, with two unpaired electrons and 89% of the atoms' spin on one Ta, it has 4 S at 2.43 Å. At a charge of +2, with one unpaired electron and 87% of the atoms' spin on one Ta, it has 3 S at 2.31 to 2.38 Å and 1 Cd at 2.61 Å, and one Cd atom has moved 1.4 Å away from it. At a charge of +4, with one unpaired electron and 90% of the atoms' spin on one Ta, it has 4 S at 2.34 Å. At a charge of +1, with two unpaired electrons and 92% of the atoms' spin on one Ta, it has 3 S at 2.41 Å and 1 Cd at 2.59 Å, and one Cd atom has moved 1.4 Å away from it. At a charge of +5, it has 4 S at 2.28 Å.", "The defect's own relaxation in DD-RSH-CAM gained 0.02 eV at +5, 0.08 eV at +4, 0.14 eV at +3, 0.02 eV at +2 and 0.04 eV at +1.", "At a charge of +4 the defect can capture an electron from the conduction-band bottom, which frees 1.41 eV. The atoms then move, by 4.1 amu^½ Å in mass-weighted distance, and give 0.42 eV to phonons, so the emission peaks at 0.99 eV. Of that relaxation, 0.04 eV is the correction for the cell's size, mostly for the ions' polarisation beyond it. The motion and its forces are only those within the cell. By the forces that set off that motion, the phonons' mean energy is 35 meV, and so the Huang–Rhys factor is 12. That makes the band 0.29 eV wide at half its height in the cold, and 0.37 eV at 300 K. The two states' parabolas cross 0.58 eV up, which is the classical barrier to capture without light. Any error in DD-RSH-CAM's gap passes into these energies. Stiff modes rule the phonons' mean energy, so the Huang–Rhys factor is a lower bound. This isn't the light of a transition within Ta's own d or f shells, which wasn't calculated. This hybrid's light wasn't checked against measurement.", "Where Ta has a partly filled d or f shell, its levels are less sure, since its starting structures and spins come from semilocal functionals, and a hybrid too can misplace such a shell. At a charge of +5 the correction for the cell's size is 5.2 eV. It takes the charge as a point, and hasn't been tested here at so high a charge, so what rests on that state is less sure than usual.", "In r²SCAN another spin lay about as low at a charge of +3. The hybrid may not have been run with that spin, so such a charge may be more stable than it seems here.", "The charge +2 is stable by only 0.11 eV, which is within this method's error, so it may not be stable at all.", "Another form of this crystal is 3 meV per atom lower, so this one may be unstable to a distortion that this supercell can't hold.", "The functionals r²SCAN, HSE06 and DD-RSH-CAM agree that this defect can turn positive (a donor level), and that it is stable at a charge of +5, +4, +3, +2, +1 and 0. A level counts here however deep it is, and needn't dope the crystal. Further charges may be stable in each. Of the levels that can be compared, (+3/+2) differs most: r²SCAN, HSE06 and DD-RSH-CAM put it 57%, 65% and 74% of the way up their gaps, and differ by 17% of the gap. Levels that aren't settled in r²SCAN, HSE06 or DD-RSH-CAM are left out of this comparison, and the functionals may differ more on those. These results aren't independent: each hybrid starts from r²SCAN's structures and spins and tries no other charge, and r²SCAN takes HSE06's band edges.", "Across a series of dopants between the atoms in this crystal, r²SCAN, HSE06 and DD-RSH-CAM mostly agree on the trend of the levels that all three give as values. Among 5 dopants, 17 pairs of those levels have the same charges and lie at least 5% of the gap apart in some functional, and all three put 16 of these pairs in the same order. That leaves out any level that one of them doesn't settle, on which they may agree less."]}, "run_times": {"this_property": ["Our DFT code, r²SCAN DFPT permittivity and Born charges with their ground state (2 atoms, 7×7×7 k-mesh, 9×9×9 k-mesh for the density and further k-points of its own for the field's response): 16 s on 4 vCPUs (AMD EPYC).", "Our DFT code, RPA@r²SCAN dielectric matrix at one q-point with its ground state (2 atoms, 2×2×2 k-mesh, 456 empty bands, 150 eV screening cutoff): 3 s on 4 vCPUs (AMD EPYC).", "Our DFT code, DD-RSH-CAM single point (2 atoms, 6×6×6 k-mesh): 5 s on 16 vCPUs (AMD EPYC).", "Our DFT code, r²SCAN single point (2 atoms, 6×6×6 k-mesh): 3 s on 4 vCPUs (AMD EPYC).", "Our DFT code, HSE06 single point (2 atoms, 6×6×6 k-mesh): 4 s on 16 vCPUs (AMD EPYC).", "Our DFT code, r²SCAN single point with band energies (2 atoms, 7×7×7 k-mesh, bands at 4 k-points): 4 s on 4 vCPUs (AMD EPYC).", "Our DFT code, r²SCAN DFPT Γ-point phonons, permittivity and Born charges with their ground state (2 atoms, 7×7×7 k-mesh, 9×9×9 k-mesh for the density and further k-points of its own for the field's response): 11 s on 4 vCPUs (AMD EPYC).", "pydefect, finite-size charge corrections, 44 runs: 1 to 4 s each on 4 vCPUs (AMD EPYC), summing to 2.0 min.", "Its runs, timed or not, include those on the perfect crystal, and the semilocal search for the defect's structures."]}}